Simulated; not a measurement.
{"formula": "NaRa2IrO6", "space_group": "Fm-3m", "property": "band gap", "method": {"name": "HSE06, without phonons or spin–orbit coupling", "program": "dft", "known_error": "In our tests HSE06 left no gap in two magnets that are measured to have one of about 1 eV or more."}, "notes": ["The calculation keeps the crystal's symmetry, so it could miss a gap that needs orbitals or charges to order, or atoms to pair.", "Spin–orbit coupling, which is left out, can open a gap in a partly filled 4d or 5d shell.", "An atomic sphere holds only a third to three quarters of a 4d or 5d ion's spin.", "The remaining notes are on the crystal's structure and ground state.", "Nearly all the compounds of Ra from which the hull is built are copies of like elements' compounds, so a missing competing phase is likelier than usual.", "Without a U, r²SCAN can turn an insulating oxide or halide with moments into a metal.", "The magnetic orders were compared without spin–orbit coupling, which is strong on Ir, and can change which is lowest.", "r²SCAN can give a metal moments that are too large, or that the real one lacks, and can choose the wrong order."], "caution": "The crystal's structure or ground state is in some doubt; see the notes after the results.", "values": {"band_gap_eV": 0.0, "sizes_of_the_largest_moments_within_atomic_spheres_μB": {"Ir": 0.82, "O": 0.1}}, "structure": {"cell": {"a": 8.406}, "sites": [["Na", "4a", 0, 0, 0], ["Ra", "8c", 0.25, 0.25, 0.25], ["Ir", "4b", 0.5, 0.5, 0.5], ["O", "24e", 0.2739, 0, 0]], "relaxed_in": "r²SCAN", "starting_structure": "a guess, made by putting other elements into another crystal's structure, with its cell estimated from like compounds, by learned potentials and a fit to DFT's volumes"}, "ground_state": {"method": "r²SCAN", "program": "dft", "energy_above_hull_meV_per_atom": 0, "band_gap_eV": 0.0, "band_gap_with_spin_orbit_eV": 0.0, "magnetic_order": "antiferromagnetic"}, "notes_on_the_results": {"notes": ["The remaining notes are on the crystal's structure and ground state.", "The Ir ions lie on a symmetry axis and, by a rough count from the net moment, may have their d level partly filled. Uniform strains that split it led to no clearly lower state, but no run started from a Jahn–Teller distortion that alternates from ion to ion. So r²SCAN could have missed a gap that needs such a distortion, or an order of the orbitals or charges.", "In its magnetic order, a distortion strains the crystal by up to 0.2% and shifts atoms by up to 0.01 Å, which is averaged out in the structure that is given."]}, "run_times": {"this_property": ["HSE06 single point with band energies, 2 runs (20 atoms, 25 k-points, bands at 6 k-points, spin-polarised): 59 to 76 s each on 32 vCPUs (Intel Xeon).", "PBEsol+U single point, 4 runs (20 atoms, 16 k-points, spin-polarised): 10 to 23 s each on 4 vCPUs (Intel Xeon), summing to 72 s.", "PBEsol+U search for the lowest filling of the orbitals (20 atoms, 16 k-points, spin-polarised, light settings): 80 s on 4 vCPUs (Intel Xeon).", "Together these used 82 vCPU-minutes."]}}